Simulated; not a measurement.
{"formula": "BaSO4", "space_group": "Pnma", "property": "quasiparticle band gap", "method": {"name": "G₀W₀ from r²SCAN, without phonons or spin–orbit coupling, but for the values that name the coupling", "program": "dft", "known_error": "In our tests on 11 crystals to which it gave over 7 eV, G₀W₀ from r²SCAN missed the measured band gap by 0.45 eV on average and by up to 0.9, and was too wide in all five oxides and too narrow in three of four fluorides."}, "notes": ["For the gap with spin–orbit coupling, each band edge is moved as the coupling moves it in r²SCAN.", "Excitons absorb light below this gap: by some tens of meV in a covalent semiconductor, by up to several tenths of an eV in an oxide, and by 1 to 4 eV where molecular ions or separate groups, such as NO₂⁻ or VO₄³⁻, hold them.", "The DFT code gives the quasiparticle levels, and our own scripts extrapolate them in plane waves and k-points and interpolate them onto a denser mesh of k-points.", "Coordinates of k are in the reciprocal axes of the conventional cell."], "caution": "Some of these results are doubtful; see the notes after them.", "values": {"band_gap_eV": 9.59, "gap_type": "indirect, but nearly direct", "valence_top_at": "zone-boundary point k = (0.5, 0, 0.5)", "conduction_bottom_at": "Γ", "least_direct_gap_eV": 9.63, "least_direct_gap_at": "Γ", "numerical_error_eV": 0.09, "quasiparticle_weight_at_valence_top": 0.81, "quasiparticle_weight_at_conduction_bottom": 0.87, "gap_between_the_same_states_in_r²SCAN_eV": 7.03, "gap_between_the_same_states_with_bare_exchange_eV": 16.9, "band_gap_with_spin_orbit_eV": 9.6, "least_direct_gap_with_spin_orbit_eV": 9.63}, "structure": {"cell": {"a": 8.905, "b": 5.454, "c": 7.177}, "sites": [["Ba", "4c", 0.1845, 0.25, 0.1578], ["S", "4c", 0.0635, 0.25, 0.6906], ["O", "4c", 0.1851, 0.25, 0.5502], ["O", "4c", 0.4135, 0.25, 0.8941], ["O", "8d", 0.0807, 0.0291, 0.8115]], "relaxed_in": "r²SCAN", "starting_structure": "a measured one from the Crystallography Open Database"}, "ground_state": {"method": "r²SCAN", "program": "dft", "energy_above_hull_meV_per_atom": 0, "band_gap_eV": 7.02, "magnetic_order": "none"}, "notes_on_the_results": {"notes": ["Other k-points, in another valley or along a flat band, lie so near an edge in energy that whether the gap is direct is too close to tell. Taken at face value, the valence band is about as high at a point near k = (0, 0, 0.33) as at the zone-boundary point k = (0.5, 0, 0.5).", "In r²SCAN the valence-band top is at a point near k = (0, 0, 0.33), where G₀W₀'s band is too near its own top to tell which is higher.", "On 16 k-points, with the screening and the empty bands cut off at 100 eV, G₀W₀'s gap is an unconverged 9.03 eV. Extrapolating the mesh, from 8 and 16 points, changes that by −0.01 eV. Extrapolating the basis, by runs with harder PAW files and cutoffs of up to 260 eV on a coarser mesh, and by a remainder that is fitted to higher cutoffs in small cells, changes it by +0.57 eV. The numerical error is about ±0.09 eV, mostly from the basis.", "Leaving out phonons usually makes so wide a gap wider than the real one, but G₀W₀ itself can fall short here, and the two errors then partly cancel: against measured gaps with the phonons' narrowing removed, G₀W₀ from r²SCAN was 0.3 eV too narrow in MgO and 0.9 in LiF.", "Spin–orbit coupling changes r²SCAN's gap by under 0.02 eV.", "The remaining notes are on the crystal's structure and ground state.", "Learned potentials relaxed some other structures of this formula and put them higher, and DFT didn't calculate them, so one may still be lower."]}, "run_times": {"this_property": ["G₀W₀@r²SCAN quasiparticle energies with their ground state, 4 runs (24 atoms): from 32 s (2 k-points, 871 bands, 100 eV screening cutoff) to 2.2 min (2 k-points, 1,757 bands, 165 eV screening cutoff) on 4 vCPUs (Intel Xeon), summing to 6.2 min.", "G₀W₀@r²SCAN quasiparticle energies with their ground state, 2 runs (24 atoms): 47 s (16 k-points, 871 bands, 100 eV screening cutoff) and 3.0 min (2 k-points, 3,398 bands, 260 eV screening cutoff) on 16 vCPUs (Intel Xeon).", "r²SCAN single point with band energies (24 atoms, 36 k-points, bands at 2 k-points): 17 s on 4 vCPUs (Intel Xeon).", "r²SCAN+SOC single point with band energies (24 atoms, 36 k-points, with a search for the band edges over many further k-points): 32 s on 16 vCPUs (Intel Xeon).", "r²SCAN single point with band energies (24 atoms, 36 k-points, bands at 1 k-point): 11 s on 4 vCPUs (AMD EPYC).", "Together these used 96 vCPU-minutes."]}}